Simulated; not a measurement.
{"formula": "BaPd2Zn9", "space_group": "I4_1/amd", "property": "plasma frequency and Fermi velocity", "method": {"name": "r²SCAN", "program": "The DFT code and BoltzTraP2 26.3.1", "known_error": "In our tests on 28 metals, its plasma frequencies missed the measured ones by 13% in the median and were mostly too high, most of all in the magnets Fe and FeSn, at 1.7 and 2.6 times the measured."}, "notes": ["BoltzTraP2 interpolated the bands from 2376 irreducible k-points. The sums over the Fermi surface are at 300 K, without spin–orbit coupling. The plasma frequency is Drude's, unscreened. All electrons are taken to have one mean free path λ, which isn't calculated. Correlations that make electrons heavier are left out."], "structure": {"origin_choice": 2, "cell": {"a": 10.729, "c": 7.002}, "sites": [["Ba", "4a", 0, 0.75, 0.125], ["Pd", "8d", 0, 0, 0.5], ["Zn", "4b", 0, 0.25, 0.375], ["Zn", "32i", 0.1249, 0.0412, 0.1895]], "relaxed_in": "r²SCAN", "starting_structure": "a calculated one from the Alexandria database"}, "values": {"plasma_frequency_eV": 3.51, "rms_fermi_velocity_1e5_m_per_s": 3.81, "resistivity_times_mean_free_path_1e-16_ohm_m2": 17.1, "lowest_plasma_frequency_eV": 3.44, "highest_plasma_frequency_eV": 3.67, "resistivity_times_mean_free_path_along_best_axis_1e-16_ohm_m2": 15.4, "resistivity_times_mean_free_path_along_worst_axis_1e-16_ohm_m2": 18.2}, "ground_state": {"method": "r²SCAN", "program": "dft", "energy_above_hull_meV_per_atom": 16, "magnetic_order": "none"}, "notes_on_the_results": {"notes": ["The plasma frequency is 3.44 eV in the ab plane and 3.67 along c, with a root mean square of 3.51. On their own k-mesh, these sums have 0.55 states per eV and atom at the Fermi level.", "The resistivity times λ is 18.2 × 10⁻¹⁶ Ω m² in the ab plane and 15.4 along c, with a harmonic mean of 17.1."]}, "run_times": {"this_property": ["r²SCAN single point with band energies, 13 runs (24 atoms, 108 k-points): from 13 s (bands at 29 k-points) to 2.3 min (bands at 847 k-points) on 16 vCPUs (AMD EPYC), summing to 17 min.", "BoltzTraP2, band interpolation and Boltzmann transport, 6 runs (24 atoms, 8 bands): from 3 s (29 irreducible k-points) to 55 s (2,376 irreducible k-points) on 4 vCPUs (AMD EPYC), summing to 81 s.", "Together these used 4.6 vCPU-hours."]}}